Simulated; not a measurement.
{"material": "amorphous SiO₂/largely crystalline HfO₂ with an oxide layer of 75% Ga and 25% Mo", "family": "dipole layers between amorphous silica and largely crystalline hafnia", "design": {"dopant": "Mo", "codopant": "Ga", "share": 75}, "added_cations_1e14_per_cm2": {"Ga": 5.44, "Mo": 1.81}, "method": "Learned potentials made this structure. NEP89 quenched the two films, and PET-MAD relaxed them, and then, with every mass set to 25 u, melted the middle of the stack at 5000 K, held it at 3200 K for 4.5 ps, cooled it to 1400 K in 9 ps and then to 100 K, and relaxed it. r²SCAN at 500 eV (PAW, Γ point, dipole correction) then relaxed it for up to 12 steps, towards 0.12 eV/Å. Atoms tagged 0 stayed where the potentials put them, and those tagged 2 moved as one body. The undoped stacks' and crystalline oxides' values were calculated beforehand in the DFT code, with the same PAW files. A threshold shift is the vacuum step of a blank, which is the same stack with a layer of HfO₂, less this stack's.", "check_against_measurements": "This method missed its check: for six elements, differences between mean shifts were 0.32 V off, where 0.25 was allowed and predicting no change gives 0.44. That supports a large change's direction, and not its size. The other quantities are unchecked. No measured shift was compared for Ga. No measured shift was compared for Mo.", "limits": "There is no silicon channel, gate metal or fixed charge, and the layer was put at the interface by hand. The potentials have no explicit long-range electrostatics. PET-MAD's energies favour large dipoles more than r²SCAN's do, so it probably exaggerates differences between layers. The slab's free faces can set its gap. The melt's height is fixed by an assumed volume for each oxide, which the added thickness mostly repeats.", "note": "This is one small glass. Its step scatters from glass to glass by 0.6 to 1.2 V, depending on the layer, so only the mean of many is a prediction. A state's shares are as the DFT code divides it among the atoms, and another division would give other shares.", "zero_of_the_shifts": "The blank only adds HfO₂ to HfO₂, which should shift nothing, yet its vacuum step lies 0.26 ± 0.05 V from that of the stack with no layer, for an unknown cause. So the zero of these shifts is unsure by about that much, and those from the blank were mostly more negative than the measured ones.", "threshold_shift_of_all_cells_V": {"mean": 0.204, "standard_error": 0.068, "cells": 126, "mean_from_the_stack_with_no_layer": 0.467}, "r2SCAN": {"vacuum_step_hafnia_less_silica_eV": -1.343, "slab_gap_eV": 2.829, "highest_filled_state_shares": {"O": 0.94, "Si": 0.0, "Hf": 0.04, "Ga": 0.02, "Mo": 0.0}, "lowest_empty_state_shares": {"O": 0.37, "Si": 0.0, "Hf": 0.05, "Ga": 0.02, "Mo": 0.56}, "threshold_shift_V": -0.246, "largest_force_left_eV_per_angstrom": 0.08, "dopants": {"Ga": {"effective_coordination_number": 3.85, "oxygen_bond_angstrom": 1.862, "share_of_its_oxygens_on_Si": 0.47, "share_of_its_oxygens_on_Hf": 0.35}, "Mo": {"effective_coordination_number": 3.99, "oxygen_bond_angstrom": 1.793, "share_of_its_oxygens_on_Si": 0.0, "share_of_its_oxygens_on_Hf": 0.8}}, "Si_O_Si_bridges": 45, "oxygens_on_one_Si": 7, "O_O_bonds": 0}, "structure_from_the_learned_potentials": {"cell_angstrom": [10.5, 10.5, 29.0], "elements": "O Si O O Si O O O O O O O Si Si O O Si Si O O Si O O O O O O Si Si O Si Si O Si Si Si O Si O O O Si Si O O O O O Si Si O O Si Si O O O O O O Si O O O O Si O O O O Si O O O O Hf O O Hf O O O O O O O Hf O O O O O O Hf O O O O Hf O O O Hf Hf O O Hf Hf O O O O O O O O Hf O Hf O Hf Hf O Hf O Hf O Hf O Hf Hf O Hf O O Hf O Hf Hf O O Hf O Hf Ga O O O O O O Ga Ga Mo Ga O O Ga O O O O Mo O O Ga O", "tags": "11101010001001110000010010011111101100010101111100010010000101001011001012222211221111222121212211221211112221111112122212222121211121212221121111111111111111111111111", "positions_angstrom": [[2.045, 5.593, 9.73], [2.334, 8.48, 11.878], [10.237, 1.752, 10.842], [10.174, 3.996, 5.12], [6.135, 1.839, 11.63], [6.128, 1.006, 5.598], [5.716, 1.757, 10.064], [4.032, 7.667, 8.221], [0.287, 7.834, 7.436], [8.171, 8.088, 7.786], [5.54, 0.462, 12.262], [9.475, 1.37, 5.511], [5.433, 10.312, 6.492], [2.797, 4.22, 9.325], [9.94, 8.65, 9.763], [8.965, 10.035, 11.538], [9.619, 8.668, 8.186], [2.504, 10.096, 6.754], [2.319, 4.42, 5.498], [2.261, 8.677, 5.952], [0.765, 8.012, 5.892], [7.095, 7.052, 9.914], [1.303, 0.606, 6.381], [10.314, 9.224, 5.281], [10.186, 6.964, 11.505], [5.412, 8.695, 6.175], [7.575, 3.194, 5.422], [3.33, 6.26, 13.807], [4.915, 9.618, 11.661], [3.934, 3.95, 10.453], [6.511, 6.932, 11.387], [8.794, 1.009, 10.877], [9.984, 4.144, 9.752], [4.936, 7.294, 6.917], [4.619, 4.409, 11.82], [0.504, 3.145, 10.542], [6.409, 2.52, 7.724], [6.594, 1.3, 8.786], [6.242, 6.45, 7.364], [1.764, 2.946, 9.509], [8.523, 5.543, 8.344], [10.013, 8.757, 11.434], [10.264, 0.127, 6.165], [8.072, 0.988, 9.404], [0.907, 4.044, 11.829], [3.55, 9.325, 12.489], [5.459, 5.741, 11.431], [7.511, 6.677, 12.668], [9.132, 2.937, 5.828], [0.816, 5.0, 5.752], [6.099, 10.469, 7.975], [2.557, 8.091, 10.332], [6.217, 2.586, 6.099], [9.75, 4.507, 8.218], [2.313, 6.965, 12.577], [9.269, 3.171, 7.433], [0.504, 5.069, 7.35], [4.152, 6.164, 6.041], [0.719, 6.55, 5.188], [4.571, 9.615, 10.073], [3.755, 4.588, 6.271], [2.434, 6.244, 15.108], [2.544, 9.824, 8.346], [3.454, 4.271, 7.835], [0.973, 9.299, 11.934], [7.463, 6.754, 8.357], [5.54, 3.171, 12.311], [7.743, 1.844, 11.811], [3.888, 0.28, 6.351], [4.923, 3.544, 5.773], [3.444, 8.805, 9.205], [9.679, 10.195, 7.628], [1.143, 0.644, 19.982], [2.663, 2.39, 21.86], [10.438, 2.382, 22.055], [4.068, 7.632, 22.35], [2.696, 0.633, 23.811], [7.947, 0.634, 23.811], [10.295, 3.943, 18.385], [8.871, 2.288, 18.344], [10.431, 5.879, 22.059], [7.941, 4.133, 23.826], [1.28, 7.659, 19.907], [3.752, 0.615, 20.218], [9.162, 4.432, 16.608], [0.66, 5.852, 18.332], [9.314, 4.129, 22.35], [2.691, 4.131, 23.82], [0.257, 0.627, 23.87], [0.944, 9.446, 18.152], [2.655, 5.876, 21.863], [8.56, 6.365, 18.037], [7.905, 5.876, 21.865], [7.653, 5.985, 19.822], [7.914, 2.392, 21.864], [10.438, 9.377, 22.051], [6.516, 0.501, 19.802], [3.766, 7.684, 20.27], [1.405, 2.381, 23.442], [7.944, 7.63, 23.816], [5.858, 0.695, 16.49], [5.503, 7.636, 23.88], [4.943, 7.667, 18.644], [10.136, 0.538, 18.517], [1.298, 3.958, 19.808], [9.085, 4.285, 20.064], [4.067, 4.133, 22.35], [6.656, 2.385, 23.447], [5.184, 9.381, 22.058], [10.171, 5.408, 14.141], [9.01, 0.567, 20.231], [6.351, 9.14, 18.005], [9.075, 7.587, 20.217], [3.269, 1.725, 17.951], [6.425, 7.617, 20.074], [0.253, 7.63, 23.875], [5.015, 4.31, 18.411], [5.507, 0.633, 23.872], [9.319, 7.628, 22.347], [5.5, 4.133, 23.879], [7.617, 9.317, 19.789], [4.073, 0.635, 22.346], [2.692, 7.63, 23.817], [6.651, 5.882, 23.45], [5.188, 2.386, 22.057], [7.447, 2.38, 19.759], [5.181, 5.884, 22.064], [2.358, 9.409, 19.722], [2.662, 9.38, 21.862], [2.254, 5.838, 19.738], [10.306, 7.72, 18.412], [6.551, 4.305, 19.871], [1.404, 9.377, 23.442], [4.684, 7.082, 14.07], [7.914, 9.38, 21.863], [2.397, 2.207, 19.771], [0.25, 4.128, 23.876], [9.324, 0.629, 22.345], [6.654, 9.382, 23.444], [3.77, 9.298, 18.243], [8.952, 9.338, 18.337], [1.4, 5.877, 23.446], [3.78, 4.059, 20.072], [5.052, 0.525, 18.276], [9.362, 8.818, 15.189], [5.671, 2.418, 18.688], [1.144, 4.208, 16.448], [5.93, 8.368, 11.9], [10.31, 7.512, 16.217], [6.166, 6.047, 17.967], [3.669, 6.031, 18.323], [9.343, 6.584, 13.156], [1.148, 5.772, 11.29], [2.397, 2.849, 16.571], [7.189, 10.022, 16.372], [7.337, 8.624, 15.126], [0.902, 2.217, 17.928], [0.696, 5.905, 15.544], [3.873, 3.841, 16.666], [9.594, 8.394, 13.417], [2.406, 1.973, 15.146], [6.581, 3.898, 16.845], [7.62, 5.273, 16.693], [7.282, 5.958, 15.114], [3.653, 4.845, 13.053], [6.438, 7.375, 14.188], [9.004, 10.385, 16.068]]}, "structure_after_r2SCAN": {"cell_angstrom": [10.5, 10.5, 29.0], "elements": "O Si O O Si O O O O O O O Si Si O O Si Si O O Si O O O O O O Si Si O Si Si O Si Si Si O Si O O O Si Si O O O O O Si Si O O Si Si O O O O O O Si O O O O Si O O O O Si O O O O Hf O O Hf O O O O O O O Hf O O O O O O Hf O O O O Hf O O O Hf Hf O O Hf Hf O O O O O O O O Hf O Hf O Hf Hf O Hf O Hf O Hf O Hf Hf O Hf O O Hf O Hf Hf O O Hf O Hf Ga O O O O O O Ga Ga Mo Ga O O Ga O O O O Mo O O Ga O", "tags": "11101010001001110000010010011111101100010101111100010010000101001011001012222211221111222121212211221211112221111112122212222121211121212221121111111111111111111111111", "positions_angstrom": [[2.064, 5.512, 9.691], [2.214, 8.353, 11.861], [10.191, 1.68, 10.838], [10.174, 3.996, 5.12], [6.079, 1.75, 11.637], [6.128, 1.006, 5.598], [5.693, 1.681, 10.064], [4.032, 7.667, 8.221], [0.287, 7.834, 7.436], [8.171, 8.088, 7.786], [5.447, 0.378, 12.268], [9.475, 1.37, 5.511], [5.433, 10.312, 6.492], [2.736, 4.108, 9.272], [9.871, 8.602, 9.772], [8.885, 9.97, 11.527], [9.619, 8.668, 8.186], [2.504, 10.096, 6.754], [2.319, 4.42, 5.498], [2.261, 8.677, 5.952], [0.765, 8.012, 5.892], [6.979, 7.016, 9.886], [1.303, 0.606, 6.381], [10.314, 9.224, 5.281], [10.054, 6.752, 11.319], [5.412, 8.695, 6.175], [7.575, 3.194, 5.422], [2.994, 5.973, 13.739], [4.802, 9.524, 11.702], [3.813, 3.679, 10.407], [6.259, 6.804, 11.282], [8.747, 0.945, 10.889], [9.95, 4.116, 9.758], [4.936, 7.294, 6.917], [4.474, 4.261, 11.733], [0.462, 3.05, 10.494], [6.409, 2.52, 7.724], [6.594, 1.3, 8.786], [6.242, 6.45, 7.364], [1.647, 2.872, 9.369], [8.523, 5.543, 8.344], [9.85, 8.616, 11.459], [10.264, 0.127, 6.165], [8.068, 0.992, 9.398], [0.941, 3.927, 11.762], [3.412, 9.218, 12.488], [5.114, 5.691, 11.244], [7.205, 6.307, 12.517], [9.132, 2.937, 5.828], [0.816, 5.0, 5.752], [6.099, 10.469, 7.975], [2.452, 8.06, 10.297], [6.217, 2.586, 6.099], [9.75, 4.507, 8.218], [2.159, 6.801, 12.483], [9.269, 3.171, 7.433], [0.504, 5.069, 7.35], [4.152, 6.164, 6.041], [0.719, 6.55, 5.188], [4.52, 9.541, 10.106], [3.755, 4.588, 6.271], [1.925, 5.733, 14.882], [2.544, 9.824, 8.346], [3.454, 4.271, 7.835], [0.819, 9.09, 12.01], [7.463, 6.754, 8.357], [5.502, 3.124, 12.263], [7.683, 1.751, 11.834], [3.888, 0.28, 6.351], [4.923, 3.544, 5.773], [3.396, 8.771, 9.209], [9.679, 10.195, 7.628], [0.296, -0.144, 19.508], [1.773, 1.519, 21.414], [9.548, 1.511, 21.608], [3.177, 6.76, 21.904], [1.806, -0.238, 23.365], [7.057, -0.238, 23.365], [9.426, 3.141, 17.941], [7.998, 1.486, 17.962], [9.541, 5.007, 21.613], [7.051, 3.261, 23.379], [0.413, 6.79, 19.488], [2.886, -0.254, 19.775], [8.353, 3.494, 16.087], [-0.138, 5.03, 17.846], [8.424, 3.258, 21.904], [1.801, 3.259, 23.374], [-0.633, -0.244, 23.423], [0.024, 8.601, 17.809], [1.765, 5.005, 21.417], [7.786, 5.407, 17.587], [7.015, 5.005, 21.418], [6.787, 5.096, 19.37], [7.024, 1.521, 21.418], [9.548, 8.505, 21.605], [5.61, -0.384, 19.394], [2.88, 6.794, 19.823], [0.515, 1.51, 22.996], [7.054, 6.758, 23.369], [5.438, -0.128, 16.259], [4.613, 6.765, 23.434], [4.079, 6.784, 18.216], [9.286, -0.251, 18.005], [0.445, 3.107, 19.332], [8.261, 3.49, 19.639], [3.177, 3.262, 21.903], [5.766, 1.513, 23.001], [4.294, 8.51, 21.612], [9.616, 4.935, 13.82], [8.128, -0.353, 19.748], [5.423, 8.234, 17.651], [8.185, 6.77, 19.742], [2.378, 0.785, 17.454], [5.545, 6.708, 19.679], [-0.637, 6.759, 23.429], [4.186, 3.448, 17.96], [4.617, -0.238, 23.426], [8.429, 6.756, 21.901], [4.61, 3.261, 23.432], [6.71, 8.43, 19.366], [3.183, -0.237, 21.9], [1.802, 6.758, 23.371], [5.761, 5.01, 23.004], [4.298, 1.514, 21.611], [6.537, 1.479, 19.332], [4.291, 5.013, 21.618], [1.488, 8.574, 19.292], [1.772, 8.509, 21.416], [1.42, 4.976, 19.294], [9.463, 6.856, 18.014], [5.701, 3.412, 19.446], [0.514, 8.506, 22.996], [4.259, 6.874, 14.184], [7.024, 8.509, 21.416], [1.58, 1.36, 19.306], [-0.64, 3.257, 23.43], [8.434, -0.242, 21.898], [5.764, 8.51, 22.998], [2.882, 8.429, 17.813], [7.945, 8.493, 17.76], [0.51, 5.005, 23.0], [2.923, 3.204, 19.635], [4.226, -0.372, 17.804], [9.026, 8.317, 14.951], [4.738, 1.538, 18.292], [0.448, 3.463, 15.95], [5.75, 8.207, 11.949], [9.761, 6.845, 15.874], [5.37, 5.176, 17.558], [2.828, 5.129, 17.869], [9.058, 6.232, 12.812], [1.053, 5.655, 11.165], [1.562, 1.995, 16.096], [6.808, 9.239, 16.267], [7.1, 7.941, 14.975], [0.029, 1.43, 17.414], [0.194, 5.238, 15.23], [3.09, 2.902, 16.228], [9.25, 8.084, 13.124], [1.555, 1.148, 14.651], [5.768, 3.002, 16.437], [6.83, 4.355, 16.239], [6.411, 5.121, 14.712], [3.501, 4.634, 12.969], [6.052, 6.817, 14.051], [8.686, 9.864, 15.887]]}, "run_times": ["melt and quench of 2 cells with the learned potential PET-MAD, 64 runs (167 atoms): 2,276 to 6,122 s each on 4 vCPUs (AMD EPYC, Intel Xeon).", "r²SCAN relaxation, 128 runs (167 atoms): 87 to 890 s each on 16 vCPUs (AMD EPYC, Intel Xeon).", "HSE06 single point, 4 runs (167 atoms): 673 to 1,024 s each on 16 vCPUs (AMD EPYC, Intel Xeon)."]}